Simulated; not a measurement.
{"formula": "Rb3AcNp2Te6", "space_group": "C2/m", "property": "magnetic ground state among collinear orders", "method": {"name": "r²SCAN+rVV10", "program": "dft", "known_error": "On compounds of Ce, Yb and the actinides in our tests, it told rightly whether a magnet has a net moment or is an antiferromagnet in 29 of 41, and gave moments to 30 of 43 that have no magnetic order."}, "notes": ["The moments are spins alone, and a site's is that within a sphere whose radius is about 0.4 of its atom's shortest bond.", "A label such as Te1 counts that element's sites, in the structure's order.", "A partly filled 5f shell has several states in r²SCAN, and a calculation can end in one that is up to 0.1 eV per atom above the lowest, with another gap and another ranking of the magnetic orders.", "The moments on neptunium are the spins alone, without the orbital moment, which opposes the spin and is usually as large or larger. The real moments on neptunium, and their order, may be quite different, or they may vanish.", "Spin–orbit coupling, which is left out, splits the 5f bands of neptunium, and may change the band gap markedly.", "With moments on an open 5f shell, the gap in r²SCAN+rVV10 was typically one to two thirds of HSE06's in our tests, both without spin–orbit coupling, which may narrow them."], "caution": "Some of these results are doubtful; see the notes after them.", "values": {"magnetic_order": "ferromagnetic", "kind_of_order_is_decided_in_this_method": false, "net_moment_μB_per_formula_unit": 8.0, "magnetisation_T": 0.19, "site_moments_μB": {"Np": 3.87, "Te1": -0.03, "Te2": -0.03}, "list_of_orders": [{"order": "spins opposed in half of the Np–Np pairs at 4.68 Å, none at 4.72 Å and half at 8.85 Å", "energy_meV_per_magnetic_atom": -19.2}, {"order": "spins opposed in none of the Np–Np pairs at 4.68 Å, all at 4.72 Å and none at 8.85 Å", "energy_meV_per_magnetic_atom": -17.8}, {"order": "spins opposed in half of the Np–Np pairs at 4.68 Å, all at 4.72 Å and half at 8.85 Å", "energy_meV_per_magnetic_atom": -17.6}, {"order": "spins opposed in none of the Np–Np pairs at 4.68 Å, all at 4.72 Å and all at 8.85 Å", "energy_meV_per_magnetic_atom": -17.2}, {"order": "spins opposed in all of the Np–Np pairs at 4.68 Å, all at 4.72 Å and none at 8.85 Å", "energy_meV_per_magnetic_atom": -14.8}, {"order": "parallel spins", "energy_meV_per_magnetic_atom": 0}]}, "structure": {"cell": {"a": 8.119, "b": 14.094, "c": 8.865, "beta": 107.95}, "sites": [["Rb", "2a", 0, 0, 0], ["Rb", "4g", 0, 0.3369, 0], ["Ac", "2d", 0, 0.5, 0.5], ["Np", "4h", 0, 0.1673, 0.5], ["Te", "4i", 0.2234, 0, 0.7085], ["Te", "8j", 0.243, 0.3275, 0.7103]], "relaxed_in": "r²SCAN+rVV10", "starting_structure": "a calculated one from the Alexandria database"}, "ground_state": {"method": "r²SCAN+rVV10", "program": "dft", "energy_above_hull_meV_per_atom": 5}, "notes_on_the_results": {"notes": ["By their coarse meshes of k-points, the list's energies can be several meV off.", "The magnetic order is undecided, since the states that were compared may fill their orbitals differently. The values are for the one that ends lowest.", "This is the lowest state found from ten collinear starts. The list's distances and energies, per Np, are from rougher runs with fewer k-points, on the structure relaxed from parallel spins. With the two compared states relaxed and with the full k-points, the best other state lies 2.2 meV per Np higher. The gap depends on the magnetic order: on the k-points of the final runs in r²SCAN+rVV10, an order with opposed spins at +2.2 meV per Np has a gap about 0.3 eV wider than the given order's. The list leaves out further states, from −11.9 up.", "The rougher runs and the final ones disagree by far more than their k-points explain, so they probably reached different fillings of the orbitals. So the differences from parallel spins in the list aren't couplings of the spins, and the order is in doubt.", "Its bands and formation energy have no values with spin–orbit coupling, since the further runs for that didn't find the crystal's gap again, even without the coupling.", "The sizes of their spin moments in μB with the coupling, and in brackets without it, are: Np 3.73 (3.85), net 7.76 (8.00) per formula unit."]}}